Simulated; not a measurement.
{"formula": "CaLaY2S4", "space_group": "P2/m", "property": "relaxed structure and formation energy", "method": {"name": "r²SCAN", "program": "dft", "known_error": "On compounds other than oxides and halides in our tests, it missed measured formation enthalpies by 0.06 eV per atom and volumes by 1.6% on average. Its competing phases and elements may have used any of our builds. Put on one zero, their energies agreed within 0.13 meV per atom in nine of ten, but about one magnetic run in fifty ended in another state."}, "notes": ["A learned potential took the relaxation's first steps, and DFT finished it. No distortion of lower symmetry was looked for, except any that an order of spins or orbitals brings, so the crystal may be unstable against one.", "The hull is built from a list of measured and predicted phases of these elements, in the same method. Most of those were relaxed by a learned potential and then loosely by DFT, which in a few left the potential's cell as it was.", "In our tests the cohesive energies of 22 transition metals missed by 0.4 eV per atom on average, and a compound carries its elements' errors in proportion.", "The states at the Fermi level are averaged over about 0.1 eV.", "A label such as Y1 counts that element's sites, in the structure's order.", "Our list of phases has no other structure of this formula, so none was compared."], "values": {"formation_energy_eV_per_atom": -2.336, "energy_above_hull_meV_per_atom": 24, "cohesive_energy_eV_per_atom": 5.59, "band_gap_eV": 0.0, "states_at_fermi_level_per_eV_per_atom": 0.41, "unenhanced_sommerfeld_coefficient_mJ_per_K2_per_mol_of_atoms": 0.96, "density_g_per_cm3": 4.45, "volume_Å3_per_atom": 22.62, "magnetic_order": "none", "dimensions_of_bonding": 3, "is_polar": false, "nearest_neighbours_Å": {"Y–S": 2.75, "Ca–S": 2.84, "La–S": 2.9}, "neighbours": {"Ca": "6 S (2 at 2.84 and 4 at 2.85 Å) [CaS₆ octahedron, angles 87 to 93°]", "La": "6 S (2 at 2.90 and 4 at 2.91 Å) [LaS₆ octahedron, angles 86 to 94°]", "Y1": "6 S (4 at 2.75 and 2 at 2.76 Å) [YS₆ octahedron]", "Y2": "6 S (4 at 2.81 and 2 at 2.82 Å) [YS₆ octahedron, angles 87 to 93°]", "S1": "3 Y (2 at 2.75 and 1 at 2.82 Å), 1 Ca at 2.84 Å and 2 La at 2.91 Å", "S2": "3 Y (1 at 2.76 and 2 at 2.81 Å), 2 Ca at 2.85 Å and 1 La at 2.90 Å"}, "shortest_distances_of_other_pairs_Å": {"Ca–Ca": 3.97, "La–La": 3.97, "Y–Y": 3.97, "Ca–La": 4.0}, "lowest_mixture_of_other_formulas": [{"formula": "LaYS2", "space_group": "R-3m", "share_of_atoms": 0.5, "formation_energy_eV_per_atom": -2.354, "structure_is_by_analogy": true}, {"formula": "CaY2S3", "space_group": "P-3m1", "share_of_atoms": 0.375, "formation_energy_eV_per_atom": -2.333, "structure_is_by_analogy": true}, {"formula": "CaS", "space_group": "Fm-3m", "share_of_atoms": 0.125, "formation_energy_eV_per_atom": -2.461, "structure_is_from": "the Materials Project"}], "energy_above_that_mixture_meV_per_atom": 24}, "structure": {"cell": {"a": 6.941, "b": 3.975, "c": 6.945, "beta": 109.2}, "sites": [["Ca", "1a", 0, 0, 0], ["La", "1e", 0.5, 0.5, 0], ["Y", "1f", 0, 0.5, 0.5], ["Y", "1g", 0.5, 0, 0.5], ["S", "2m", 0.2376, 0, 0.7356], ["S", "2n", 0.2468, 0.5, 0.2599]], "relaxed_in": "r²SCAN", "before_relaxation": {"source": "a calculated one from the Alexandria database", "space_group": "P2/m", "cell": {"a": 6.948, "b": 3.979, "c": 6.954, "beta": 109.09}, "sites": [["Ca", "1a", 0, 0, 0], ["La", "1e", 0.5, 0.5, 0], ["Y", "1f", 0, 0.5, 0.5], ["Y", "1g", 0.5, 0, 0.5], ["S", "2m", 0.2385, 0, 0.7369], ["S", "2n", 0.2472, 0.5, 0.2591]]}}, "notes_on_the_results": {"notes": ["Through its 6 S, Ca shares edges with 2 Ca, 4 La and 6 Y, and corners with 6 Y. Through its 6 S, La shares edges with 4 Ca, 2 La and 6 Y, and corners with 6 Y. Through its 6 S, Y1 shares edges with 4 Ca, 2 La and 6 Y, and corners with 6 La. Through its 6 S, Y2 shares edges with 2 Ca, 4 La and 6 Y, and corners with 6 Ca.", "The formation energy is relative to fcc Ca, double hcp La, hcp Y (ferromagnetic in r²SCAN, unlike the real metal; the moments lower that metal by about 40 meV per Y atom) and orthorhombic S₈.", "No lower state came from starting with parallel spins."]}, "run_times": {"relaxation_and_ground_state": ["The learned potential PET-MAD, first guess at the structure, which DFT may not use (8 atoms): 14 s on 4 vCPUs (AMD EPYC).", "r²SCAN single point, 4 runs (8 atoms): from 11 s (54 k-points, spin-polarised) to 20 s (200 k-points, spin-polarised, light settings) on 4 vCPUs (AMD EPYC), summing to 60 s.", "r²SCAN single point (8 atoms, 480 k-points): 8 s on 16 vCPUs (AMD EPYC).", "r²SCAN relaxation (8 atoms, 224 k-points, 5 steps): 9 s on 16 vCPUs (AMD EPYC).", "r²SCAN single point with band energies (8 atoms, 250 k-points, bands at 324 k-points): 10 s on 16 vCPUs (AMD EPYC).", "Together these used 12 vCPU-minutes."]}}